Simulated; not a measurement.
{"material": "amorphous SiO₂/largely crystalline HfO₂ with an oxide layer of 50% Ce and 50% Sc", "family": "dipole layers between amorphous silica and largely crystalline hafnia", "design": {"dopant": "Sc", "codopant": "Ce", "share": 50}, "added_cations_1e14_per_cm2": {"Ce": 3.63, "Sc": 3.63}, "method": "Learned potentials made this structure. NEP89 quenched the two films, and PET-MAD relaxed them, and then, with every mass set to 25 u, melted the middle of the stack at 5000 K, held it at 3200 K for 4.5 ps, cooled it to 1400 K in 9 ps and then to 100 K, and relaxed it. r²SCAN at 500 eV (PAW, Γ point, dipole correction) then relaxed it for up to 12 steps, towards 0.12 eV/Å. Atoms tagged 0 stayed where the potentials put them, and those tagged 2 moved as one body. The undoped stacks' and crystalline oxides' values were calculated beforehand in the DFT code, with the same PAW files. A threshold shift is the vacuum step of a blank, which is the same stack with a layer of HfO₂, less this stack's.", "check_against_measurements": "This method missed its check: for six elements, differences between mean shifts were 0.32 V off, where 0.25 was allowed and predicting no change gives 0.44. That supports a large change's direction, and not its size. The other quantities are unchecked. No measured shift was compared for Ce. Measured with Sc alone, in other stacks: −0.05 V for a whole film of its oxide, with fixed charge taken out (Adachi et al., ECS Transactions 11(4), 157, 2007).", "limits": "There is no silicon channel, gate metal or fixed charge, and the layer was put at the interface by hand. The potentials have no explicit long-range electrostatics. PET-MAD's energies favour large dipoles more than r²SCAN's do, so it probably exaggerates differences between layers. The slab's free faces can set its gap. The melt's height is fixed by an assumed volume for each oxide, which the added thickness mostly repeats.", "note": "This is one small glass. Its step scatters from glass to glass by 0.6 to 1.2 V, depending on the layer, so only the mean of many is a prediction. A state's shares are as the DFT code divides it among the atoms, and another division would give other shares.", "zero_of_the_shifts": "The blank only adds HfO₂ to HfO₂, which should shift nothing, yet its vacuum step lies 0.26 ± 0.05 V from that of the stack with no layer, for an unknown cause. So the zero of these shifts is unsure by about that much, and those from the blank were mostly more negative than the measured ones.", "threshold_shift_of_all_cells_V": {"mean": -0.417, "standard_error": 0.062, "cells": 126, "mean_from_the_stack_with_no_layer": -0.152}, "r2SCAN": {"vacuum_step_hafnia_less_silica_eV": -2.005, "slab_gap_eV": 1.747, "highest_filled_state_shares": {"Si": 0.03, "O": 0.94, "Hf": 0.0, "Ce": 0.01, "Sc": 0.02}, "lowest_empty_state_shares": {"Si": 0.0, "O": 0.04, "Hf": 0.0, "Ce": 0.96, "Sc": 0.0}, "threshold_shift_V": 0.21, "largest_force_left_eV_per_angstrom": 0.119, "dopants": {"Ce": {"effective_coordination_number": 4.9, "oxygen_bond_angstrom": 2.216, "share_of_its_oxygens_on_Si": 0.42, "share_of_its_oxygens_on_Hf": 0.53}, "Sc": {"effective_coordination_number": 4.41, "oxygen_bond_angstrom": 2.064, "share_of_its_oxygens_on_Si": 0.5, "share_of_its_oxygens_on_Hf": 0.55}}, "Si_O_Si_bridges": 39, "oxygens_on_one_Si": 18, "O_O_bonds": 0}, "structure_from_the_learned_potentials": {"cell_angstrom": [10.5, 10.5, 29.0], "elements": "Si O O Si O O Si O O O O O O O O O O O Si Si O Si O O O O Si Si O O Si O O Si Si O Si O Si Si O O O O Si Si O O O O O O O Si Si O O O Si Si Si O O Si O O O Si O O O Si O O O O Hf O O O O Hf O O O O Hf O O O O O O Hf O Hf O O Hf O O O O Hf Hf Hf Hf Hf O Hf Hf Hf Hf O Hf Hf Hf O Hf O O O O Hf O Hf O O O O O O O O O O Hf O O Hf O Hf O O O O O Ce O Sc O Ce Ce O Ce O Sc O Sc Sc O O O O O O", "tags": "0010011010001101100100001001101110110010011110000110110111001001011101011112112111121122221212222122122211212111212211221112211122121222112221121111111111111111111111", "positions_angstrom": [[9.808, 4.388, 6.109], [6.827, 3.411, 7.903], [8.043, 4.283, 12.579], [0.954, 9.727, 6.557], [6.502, 7.398, 5.561], [4.994, 6.904, 10.034], [2.951, 4.491, 9.305], [2.878, 5.903, 8.465], [8.074, 7.566, 9.893], [0.759, 0.532, 5.571], [5.803, 4.938, 6.113], [9.678, 7.114, 7.565], [3.56, 5.117, 13.637], [9.399, 0.219, 14.486], [9.866, 4.404, 7.724], [3.162, 8.467, 9.194], [1.126, 10.06, 9.825], [4.779, 7.23, 7.398], [6.358, 0.833, 6.545], [10.274, 10.027, 10.673], [8.28, 4.0, 5.715], [10.03, 7.358, 6.001], [0.396, 3.266, 5.617], [7.738, 0.859, 7.443], [6.573, 4.155, 10.386], [0.888, 8.255, 5.876], [6.811, 3.658, 6.307], [0.156, 6.968, 11.317], [3.085, 9.76, 11.539], [4.859, 0.7, 7.261], [10.444, 4.572, 9.239], [4.64, 7.78, 12.786], [7.899, 2.025, 11.397], [3.263, 0.778, 7.695], [5.804, 3.252, 9.177], [3.364, 4.684, 10.851], [3.914, 7.117, 8.741], [10.159, 9.804, 7.579], [6.456, 1.136, 11.269], [6.037, 6.415, 6.756], [4.265, 3.652, 8.722], [1.507, 1.193, 14.019], [5.797, 1.801, 9.911], [1.44, 3.884, 9.223], [3.704, 5.933, 15.02], [0.844, 1.93, 6.422], [7.196, 6.24, 7.915], [6.655, 10.052, 5.564], [10.175, 5.834, 5.435], [1.008, 9.18, 13.931], [3.181, 5.063, 16.249], [2.39, 1.992, 6.985], [1.682, 7.075, 11.805], [2.746, 0.758, 15.017], [7.415, 8.677, 5.958], [10.066, 8.48, 11.107], [9.325, 3.835, 10.183], [3.317, 0.672, 9.294], [9.21, 0.554, 8.09], [8.287, 7.394, 8.333], [0.293, 0.12, 13.629], [6.299, 2.237, 5.7], [8.869, 8.301, 5.314], [2.716, 9.823, 10.002], [10.222, 1.77, 7.621], [0.071, 6.034, 9.958], [6.595, 10.048, 11.124], [8.009, 3.614, 11.063], [7.6, 8.695, 7.6], [9.154, 0.241, 9.696], [2.43, 9.941, 7.225], [8.306, 5.87, 13.128], [1.113, 2.066, 17.973], [7.042, 8.911, 14.726], [6.34, 5.032, 20.104], [6.218, 8.912, 23.675], [6.672, 5.345, 16.316], [0.922, 6.753, 17.419], [2.719, 8.914, 23.677], [9.67, 10.456, 20.062], [4.65, 0.454, 17.894], [9.722, 2.69, 17.104], [8.201, 4.066, 17.419], [4.464, 6.509, 21.673], [6.504, 2.234, 18.812], [1.202, 9.316, 18.449], [4.462, 2.511, 23.249], [9.716, 6.473, 23.634], [0.966, 9.234, 21.864], [2.716, 3.66, 23.686], [8.059, 6.53, 17.544], [6.213, 1.218, 23.62], [2.769, 5.469, 19.983], [2.716, 10.349, 22.143], [0.958, 1.263, 21.664], [6.218, 10.349, 22.147], [4.462, 1.258, 21.663], [9.176, 2.377, 19.207], [9.717, 10.353, 22.15], [9.718, 8.916, 23.682], [9.231, 5.205, 19.911], [4.467, 9.232, 21.858], [7.966, 1.262, 21.668], [4.468, 7.765, 23.253], [0.948, 0.579, 19.289], [8.003, 0.585, 19.129], [0.963, 2.511, 23.254], [5.147, 8.565, 14.702], [6.211, 3.66, 23.677], [2.427, 3.408, 17.001], [8.134, 6.958, 19.558], [7.833, 3.817, 19.376], [7.969, 7.765, 23.254], [6.201, 7.621, 19.594], [6.214, 5.1, 22.153], [2.715, 5.1, 22.159], [4.619, 6.164, 19.458], [2.812, 0.422, 20.017], [0.967, 7.767, 23.259], [9.714, 1.22, 23.624], [0.519, 4.194, 16.673], [9.188, 0.677, 17.351], [6.807, 0.931, 15.8], [9.716, 5.103, 22.16], [7.969, 6.511, 21.672], [8.327, 9.735, 16.002], [9.716, 8.219, 16.045], [6.101, 10.497, 20.023], [7.967, 3.985, 21.867], [7.97, 9.234, 21.861], [7.373, 9.514, 17.924], [2.716, 6.472, 23.63], [8.316, 5.792, 14.778], [2.712, 1.218, 23.615], [0.965, 3.986, 21.872], [6.219, 6.469, 23.624], [5.33, 9.079, 18.431], [6.18, 3.548, 15.568], [4.461, 3.982, 21.862], [7.964, 2.514, 23.254], [9.713, 3.662, 23.686], [4.554, 1.506, 19.56], [3.846, 2.978, 18.368], [0.962, 6.514, 21.676], [4.97, 8.494, 16.639], [5.329, 6.342, 15.061], [3.823, 10.171, 14.443], [1.424, 8.587, 16.27], [9.736, 6.304, 12.514], [2.626, 8.425, 12.856], [3.658, 7.878, 18.995], [7.528, 2.156, 14.117], [4.767, 5.672, 12.021], [1.982, 0.067, 16.275], [1.324, 7.294, 19.5], [3.417, 2.122, 15.7], [5.435, 2.025, 16.704], [5.9, 1.564, 12.743], [6.565, 8.101, 10.992], [9.709, 6.143, 16.482], [9.101, 2.773, 15.207], [7.066, 6.67, 12.437], [5.402, 5.47, 17.752], [2.983, 7.412, 14.906], [10.387, 0.36, 12.069], [9.799, 7.871, 19.734]]}, "structure_after_r2SCAN": {"cell_angstrom": [10.5, 10.5, 29.0], "elements": "Si O O Si O O Si O O O O O O O O O O O Si Si O Si O O O O Si Si O O Si O O Si Si O Si O Si Si O O O O Si Si O O O O O O O Si Si O O O Si Si Si O O Si O O O Si O O O Si O O O O Hf O O O O Hf O O O O Hf O O O O O O Hf O Hf O O Hf O O O O Hf Hf Hf Hf Hf O Hf Hf Hf Hf O Hf Hf Hf O Hf O O O O Hf O Hf O O O O O O O O O O Hf O O Hf O Hf O O O O O Ce O Sc O Ce Ce O Ce O Sc O Sc Sc O O O O O O", "tags": "0010011010001101100100001001101110110010011110000110110111001001011101011112112111121122221212222122122211212111212211221112211122121222112221121111111111111111111111", "positions_angstrom": [[9.808, 4.388, 6.109], [6.827, 3.411, 7.903], [8.064, 4.211, 12.512], [0.954, 9.727, 6.557], [6.502, 7.398, 5.561], [4.982, 6.838, 10.012], [2.943, 4.482, 9.282], [2.878, 5.903, 8.465], [8.051, 7.568, 9.89], [0.759, 0.532, 5.571], [5.803, 4.938, 6.113], [9.678, 7.114, 7.565], [3.432, 5.065, 13.529], [9.373, 0.157, 14.398], [9.866, 4.404, 7.724], [3.192, 8.479, 9.199], [1.11, 10.028, 9.774], [4.779, 7.23, 7.398], [6.358, 0.833, 6.545], [10.256, 9.994, 10.62], [8.28, 4.0, 5.715], [10.03, 7.358, 6.001], [0.396, 3.266, 5.617], [7.738, 0.859, 7.443], [6.569, 4.103, 10.369], [0.888, 8.255, 5.876], [6.811, 3.658, 6.307], [0.126, 6.938, 11.267], [3.038, 9.789, 11.524], [4.859, 0.7, 7.261], [10.438, 4.526, 9.227], [4.632, 7.735, 12.643], [7.854, 1.955, 11.345], [3.263, 0.778, 7.695], [5.794, 3.233, 9.148], [3.343, 4.644, 10.832], [3.914, 7.117, 8.741], [10.159, 9.804, 7.579], [6.389, 1.099, 11.197], [6.037, 6.415, 6.756], [4.265, 3.652, 8.722], [1.471, 1.156, 13.903], [5.772, 1.762, 9.832], [1.44, 3.862, 9.198], [3.634, 5.887, 14.9], [0.844, 1.93, 6.422], [7.196, 6.24, 7.915], [6.655, 10.052, 5.564], [10.175, 5.834, 5.435], [0.976, 9.142, 13.828], [3.09, 5.045, 16.14], [2.39, 1.992, 6.985], [1.656, 7.031, 11.73], [2.718, 0.716, 14.88], [7.415, 8.677, 5.958], [10.059, 8.452, 11.063], [9.334, 3.736, 10.148], [3.298, 0.688, 9.294], [9.21, 0.554, 8.09], [8.287, 7.394, 8.333], [0.259, 0.083, 13.536], [6.299, 2.237, 5.7], [8.869, 8.301, 5.314], [2.697, 9.832, 9.981], [10.222, 1.77, 7.621], [0.017, 5.991, 9.93], [6.528, 10.015, 11.095], [8.006, 3.54, 11.008], [7.6, 8.695, 7.6], [9.123, 0.213, 9.677], [2.43, 9.941, 7.225], [8.283, 5.801, 13.033], [1.021, 2.013, 17.764], [7.025, 8.858, 14.536], [6.22, 4.918, 19.89], [6.105, 8.804, 23.454], [6.634, 5.254, 16.131], [0.896, 6.716, 17.263], [2.607, 8.807, 23.456], [9.566, 10.351, 19.856], [4.569, 0.359, 17.681], [9.64, 2.646, 16.936], [8.083, 3.958, 17.257], [4.352, 6.401, 21.451], [6.411, 2.13, 18.616], [1.093, 9.269, 18.269], [4.35, 2.403, 23.028], [9.603, 6.365, 23.412], [0.854, 9.126, 21.642], [2.604, 3.552, 23.465], [7.996, 6.437, 17.352], [6.101, 1.11, 23.398], [2.659, 5.382, 19.753], [2.604, 10.241, 21.922], [0.846, 1.155, 21.442], [6.106, 10.242, 21.925], [4.35, 1.151, 21.442], [9.103, 2.287, 19.061], [9.605, 10.245, 21.928], [9.605, 8.809, 23.46], [9.126, 5.105, 19.704], [4.355, 9.124, 21.636], [7.854, 1.154, 21.446], [4.355, 7.657, 23.032], [0.818, 0.535, 19.089], [7.906, 0.496, 18.94], [0.851, 2.403, 23.032], [5.136, 8.51, 14.538], [6.098, 3.552, 23.455], [2.35, 3.363, 16.845], [8.038, 6.861, 19.353], [7.732, 3.697, 19.209], [7.856, 7.658, 23.033], [6.092, 7.505, 19.401], [6.102, 4.992, 21.931], [2.602, 4.993, 21.938], [4.523, 6.054, 19.225], [2.69, 0.34, 19.798], [0.854, 7.659, 23.037], [9.602, 1.113, 23.403], [0.421, 4.185, 16.549], [9.097, 0.623, 17.188], [6.764, 0.84, 15.66], [9.604, 4.995, 21.939], [7.857, 6.403, 21.45], [8.281, 9.64, 15.867], [9.678, 8.145, 15.892], [5.99, 10.397, 19.813], [7.854, 3.877, 21.645], [7.858, 9.126, 21.64], [7.319, 9.389, 17.762], [2.604, 6.364, 23.408], [8.281, 5.725, 14.673], [2.6, 1.11, 23.393], [0.853, 3.879, 21.65], [6.107, 6.362, 23.403], [5.245, 8.981, 18.25], [6.162, 3.451, 15.368], [4.349, 3.874, 21.64], [7.852, 2.406, 23.032], [9.601, 3.554, 23.464], [4.432, 1.404, 19.343], [3.755, 2.908, 18.196], [0.85, 6.406, 21.454], [4.966, 8.367, 16.463], [5.27, 6.251, 14.874], [3.793, 10.114, 14.334], [1.378, 8.55, 16.118], [9.71, 6.281, 12.467], [2.596, 8.38, 12.759], [3.561, 7.789, 18.775], [7.516, 2.054, 13.976], [4.76, 5.582, 11.991], [1.948, 0.03, 16.138], [1.255, 7.248, 19.329], [3.37, 2.094, 15.542], [5.391, 1.948, 16.528], [5.81, 1.579, 12.645], [6.511, 8.059, 10.965], [9.68, 6.081, 16.33], [9.1, 2.734, 15.03], [7.026, 6.57, 12.363], [5.331, 5.38, 17.532], [2.947, 7.377, 14.767], [10.344, 0.35, 11.995], [9.706, 7.764, 19.526]]}, "run_times": ["melt and quench of 2 cells with the learned potential PET-MAD, 64 runs (166 atoms): 2,159 to 4,455 s each on 4 vCPUs (AMD EPYC, Intel Xeon).", "r²SCAN relaxation, 127 runs (166 atoms): 387 to 5,953 s each on 16 vCPUs (AMD EPYC, Intel Xeon).", "HSE06 single point, 4 runs (166 atoms): 468 to 1,099 s each on 16 vCPUs (AMD EPYC, Intel Xeon)."]}